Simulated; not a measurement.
{"formula": "Zr6MnTe2", "space_group": "P-62m", "property": "electric field gradients and quadrupole couplings", "method": {"name": "r²SCAN", "program": "dft", "known_error": "In our tests on 74 crystals, none a known magnet or with a U, 83 quadrupole couplings lay typically 10% from the measured ones, but small ones can be far off, and in four salts with nearly degenerate d orbitals Fe's Mössbauer splittings were mostly 1.6 to 3 times too large."}, "notes": ["The gradients are for atoms at rest. Vzz is the tensor's principal value of largest size. A coupling is the size of eQVzz/h, for the isotope's tabulated quadrupole moment Q (Stone, IAEA, INDC(NDS)-0833, 2021). A site's number counts its element's sites in the structure's order.", "Spin–orbit coupling is left out, which can move the gradients at and beside Te. In our tests it moved some heavy elements' by next to nothing, and Bi's in Bi₂Se₃ by over half.", "The gradients are those of the magnetic state, whose order, uneven filling of the orbitals or slight distortion can give a site a gradient or an asymmetry that the structure's symmetry forbids. Where it makes a site's atoms differ, the largest is given. An NQR line leaves out the hyperfine field of that order, which would split it.", "The remaining notes are on the crystal's structure and ground state.", "r²SCAN can give a metal moments that are too large, or that the real one lacks, and can choose the wrong order."], "caution": "Some of these results are doubtful; see the notes after them.", "values": {"sites": {"Zr1": {"Vzz_1e21_V_per_m2": -8.68, "asymmetry": 0.62, "isotope": "91Zr", "quadrupole_coupling_size_MHz": 36.9, "highest_NQR_line_MHz": 10.4}, "Zr2": {"Vzz_1e21_V_per_m2": -2.62, "asymmetry": 0.46, "isotope": "91Zr", "quadrupole_coupling_size_MHz": 11.2, "highest_NQR_line_MHz": 3.22}, "Mn": {"Vzz_1e21_V_per_m2": 0.19, "asymmetry": 0.0, "Vzz_axis": "along c", "isotope": "55Mn", "quadrupole_coupling_size_MHz": 1.48, "highest_NQR_line_MHz": 0.444}, "Te": {"Vzz_1e21_V_per_m2": -5.21, "asymmetry": 0.0}}}, "structure": {"cell": {"a": 7.752, "c": 3.738}, "sites": [["Zr", "3f", 0.4085, 0, 0], ["Zr", "3g", 0.7588, 0, 0.5], ["Mn", "1a", 0, 0, 0], ["Te", "2d", "1/3", "2/3", 0.5]], "relaxed_in": "r²SCAN", "starting_structure": "a calculated one from the Materials Project"}, "ground_state": {"method": "r²SCAN", "program": "dft", "energy_above_hull_meV_per_atom": 0, "magnetic_order": "ferromagnetic"}, "notes_on_the_results": {"notes": ["At Mn, a coarser mesh of k-points changes the gradient by 9%.", "By Löwdin's projections, Mn's d orbitals hold 5.75 electrons, and dxy + dx²−y² − (dxz + dyz)/2 − dz² is −0.12, with z along the axis of Vzz. These counts move charge from anions to cations, so they compare only between sites with like neighbours, and to about 0.03 electron. A positive imbalance makes Vzz more positive, but uneven p orbitals, which aren't counted, often outweigh it.", "At Zr1, Zr2 and Te, a coarser mesh of k-points may change the gradient by up to a quarter, or by 0.04 × 10²¹ V/m² where it is small."]}, "run_times": {"this_property": ["r²SCAN single point with electric field gradients, 2 runs (9 atoms, spin-polarised): 59 s (1,088 k-points) and 1.7 min (2,662 k-points) on 16 vCPUs (AMD EPYC).", "r²SCAN single point (9 atoms, 624 k-points, spin-polarised): 2.3 min on 4 vCPUs (AMD EPYC).", "Together these used 52 vCPU-minutes."]}}